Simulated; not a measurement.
{"fragment": "Ru(hfac)(CO)2", "formula": "RuC7HO4F6", "abbreviations": {"hfac": "hexafluoroacetylacetonate, C5HO2F6"}, "face": "Ru(0001)", "about": "Part of a network of reactions for the thermal atomic layer deposition of Ru on itself. The slab was cut from the crystal at rev-vdW-DF2's lattice (a = 2.711, c = 4.276 Å), and is 6.4 Å thick, with its lowest 50% of atoms held. In rev-vdW-DF2's tests of this slab with Cl, CO and an adatom, a finer k-mesh than the energies' moved an energy of adsorption by up to 0.01 eV (0.5%), a wider cell (where the site was the same) by 0.01 eV (0.6%), and more held layers by 0.07 eV (3.3%), where the percentages are of those energies' mean size.", "method": "Plane-wave PAW DFT. rev-vdW-DF2 made the structures and vibrations, from starts that learned potentials proposed, and r²SCAN+rVV10, optB88-vdW and RPBE are single points on those structures. optB88-vdW is close kin to rev-vdW-DF2, so their agreement shows little, and RPBE has no dispersion, so it binds large fragments too weakly. A star marks what is adsorbed. Each fragment is alone in its cell on a clean face, where a film that grows is crowded and rough. Energies are electronic, with no zero-point energy unless they say so. The slab is Ru100, with its lowest 50 atoms held, in a cell of 1.59 nm² by 25 Å, with a dipole correction. Its k-mesh is 2×2 shifted for structures and 3×3 shifted for energies, which are extrapolated from a Gaussian smearing of 0.2 eV. Each energy had a search for lower electronic states. rev-vdW-DF2's also tested for a magnet, and the other methods have spin only where it found one. Free molecules and solids were relaxed in rev-vdW-DF2 too, in cells and meshes of their own, and each method has one cutoff for them and the slab. Atoms count as bonded within 1.22 times the sum of their covalent radii plus 0.1 Å, and hollows of different stacking aren't told apart. Wavenumbers are with the slab held still, so by the reduced mass the stretch of a bond to one of its atoms is too low, by up to about half where that atom is much the lighter.", "search": "The learned potential PET-MAD relaxed 112 starts, which were made by docking it at random sites. It then tried 96 changes to the lowest. Another learned potential relaxed 144 more starts. DFT relaxed 4 of the proposed structures.", "known_errors": ["Against 9 binding energies of H, O and small molecules on Ru, Rh and Ir, derived from measurements, the mean absolute error was 0.33 eV (29% of the mean size) in rev-vdW-DF2, 0.49 (43%) in r²SCAN+rVV10, 0.33 (29%) in optB88-vdW and 0.29 (25%) in RPBE. In rev-vdW-DF2, all of them were too strong. RPBE's error is mostly that of NH₃ and two alkanes, which it binds too weakly or not at all. In rev-vdW-DF2, 7 differences between them of over 0.2 eV (0.61 on average) were 25% off, and 100% had the right sign. So rev-vdW-DF2 missed our pass mark (0.2 eV and 25%, with differences under 50% off and 85% right in sign). Trends between faces are barely tested. No measured case had a halogen, a precursor or a large ligand, or was on Mo or a compound.", "In all 26 whole reactions that were checked against tabulated enthalpies (of metal halides, carbonyls and RuO₄), all four methods put the way from the gaseous precursor to the film too far uphill, by a mean 1.6 to 1.9 eV a molecule (47% to 57% of the mean size). Their spread doesn't show this error, and how it's shared among the steps is unknown.", "A random 75 early fragments were searched again, about three times as hard and from another seed. In rev-vdW-DF2 that found a state over 0.1 eV lower (3% of a mean formation energy) in 6 of them, by at most 0.8 eV. The larger ones among them had had about 50 to 65 starts on PET-MAD, where later ones have 112."], "first_starts_that_became_something_else_on_PET-MAD": {"Ru(CF3C(O)CC(CF3)O)(CO)2* + H*": 5, "Ru(CF2C(O)CHC(CF3)O)(CO)2* + F*": 2, "Ru(CF3C(O)CHCO)(CO)2* + CF3*": 1, "Ru(CF3C(O)CC(CF)O)F(CO)2* + F* + H*": 1, "others": 1}, "formation_energy_eV": {"reaction": "Ru(solid) + 7 CH4(g) + 4 H2O(g) + 6 HF(g) → Ru(hfac)(CO)2* + 20.5 H2(g)", "rev-vdW-DF2": 10.43, "r²SCAN+rVV10": 10.97, "optB88-vdW": 9.92, "RPBE": 15.01, "range": "5.09 eV, 44% of their mean size (1.05 eV without RPBE)", "signs": "agree"}, "in_rev-vdW-DF2": {"bonded": "Ru to 3 Ru; C to 1 Ru (×4); O to 1 Ru (×2); C to 2 Ru", "bonds_to_the_slab_Å": {"Ru1–Ru(s)": [2.45, 2.67, 2.67], "C2–Ru(s)": [2.11], "C4–Ru(s)": [2.1], "O6–Ru(s)": [2.33], "C7–Ru(s)": [2.17], "C8–Ru(s)": [2.47, 2.47], "C10–Ru(s)": [2.17], "O11–Ru(s)": [2.33]}, "own_bonds_Å": {"Ru1–C2": 1.99, "C2–O3": 1.18, "Ru1–C4": 1.99, "C4–O5": 1.18, "Ru1–O6": 2.15, "O6–C7": 1.38, "C7–C8": 1.46, "C8–C10": 1.46, "Ru1–O11": 2.15, "C10–O11": 1.38, "C10–C12": 1.53, "C12–F13": 1.36, "C12–F14": 1.35, "C12–F15": 1.37, "C7–C16": 1.53, "C16–F17": 1.35, "C16–F18": 1.36, "C16–F19": 1.37}, "bader_charge_e": -1.42, "bader_charges_e": {"Ru1": 0.74, "C2": 0.75, "O3": -1.08, "C4": 0.75, "O5": -1.08, "O6": -1.02, "C7": 0.46, "C8": -0.14, "C10": 0.46, "O11": -1.02, "C12": 1.72, "F13": -0.64, "F14": -0.61, "F15": -0.64, "C16": 1.72, "F17": -0.61, "F18": -0.64, "F19": -0.64}, "work_function_eV": {"clean": 5.29, "with_it": 5.66}, "d_band_centre_of_the_bonded_atoms_when_clean_eV": -1.46, "largest_move_of_a_slab_atom_Å": 0.22, "wavenumbers_cm-1": "42 57 57 64 67 73 74 87 99 117 147 160 184 194 196 203 223 243 244 292 305 305 330 360 380 400 408 441 444 475 484 490 494 512 551 569 623 630 667 725 757 773 891 958 977 1036 1047 1081 1090 1157 1168 1201 1248 1386 1789 1810 3050", "poses_and_their_eV_above_it_on_the_structures_mesh": [["Ru to 3 Ru; C to 1 Ru (×4); O to 1 Ru (×2); C to 2 Ru", 0.0], ["Ru to 3 Ru; C to 1 Ru (×4); O to 1 Ru (×2); C to 2 Ru", 0.04], ["Ru to 3 Ru; C to 1 Ru (×3); O to 1 Ru", 0.3], ["Ru to 3 Ru; C to 2 Ru; O to 1 Ru (×2); C to 1 Ru (×2)", 0.32]], "structure_Å": "Ru1 0.00 0.00 2.01; C2 0.47 1.93 2.20; O3 0.67 2.73 3.04; C4 1.90 -0.56 2.20; O5 2.69 -0.80 3.04; O6 -2.04 0.68 2.12; C7 -3.07 -0.23 2.11; C8 -2.91 -1.68 2.11; H9 -3.79 -2.19 2.51; C10 -1.74 -2.55 2.10; O11 -0.43 -2.10 2.12; C12 -1.86 -3.75 3.04; F13 -3.09 -4.31 3.05; F14 -1.57 -3.40 4.32; F15 -0.97 -4.74 2.71; C16 -4.18 0.27 3.04; F17 -3.73 0.34 4.32; F18 -5.28 -0.52 3.05; F19 -4.59 1.53 2.71; Ru(s) -0.90 -0.52 -0.21; Ru(s) 1.78 -0.56 0.10; Ru(s) 0.41 1.82 0.10; Ru(s) -2.31 1.75 0.07; Ru(s) -3.68 -0.56 0.05; Ru(s) -2.32 -2.91 0.05; Ru(s) 0.36 -2.87 0.07"}, "run_times": ["a search for a fragment's poses with the learned potential PET-MAD (119 atoms): 1,562 s on 16 vCPUs (Intel Xeon).", "relaxations with a learned potential, and not DFT (119 atoms): 32 s on one shared H100.", "rev-vdW-DF2 relaxation of a slab, 5 runs (100 to 119 atoms): 82 to 823 s each on 16 vCPUs (AMD EPYC, Intel Xeon).", "rev-vdW-DF2 single point on a slab, with a search for lower electronic states, 2 runs (100 atoms): 47 to 779 s each on 16 vCPUs (AMD EPYC).", "r²SCAN+rVV10 single point on a slab, with a search for lower electronic states, 2 runs (100 to 119 atoms): 266 to 859 s each on 16 vCPUs (AMD EPYC, Intel Xeon).", "optB88-vdW single point on a slab, with a search for lower electronic states, 2 runs (100 to 119 atoms): 78 to 218 s each on 16 vCPUs (AMD EPYC, Intel Xeon).", "RPBE single point on a slab, with a search for lower electronic states, 2 runs (100 to 119 atoms): 54 to 110 s each on 16 vCPUs (AMD EPYC).", "a run of the DFT code that needed more memory (119 atoms): 922 s on 16 vCPUs (AMD EPYC).", "rev-vdW-DF2 single point on a slab, with a search for lower electronic states (119 atoms): 1,439 s on 32 vCPUs (Intel Xeon).", "rev-vdW-DF2 force constants of an adsorbate by finite differences in the DFT code, 4 runs (119 atoms): 1,212 to 3,961 s each on 16 vCPUs (AMD EPYC, Intel Xeon)."]}